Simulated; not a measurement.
{"material": "GaN with Lu on 8.33% of the cation sites, as a (0001) film at 0% biaxial strain", "series": ["GaN with 4 X on cation sites, in a cell of 48 formula units, as a film at 0% strain: the element X changes", "GaN with n Lu on cation sites, in a cell of 48 formula units, as a film at 0% strain: the number n changes", "GaN with 4 Lu on cation sites, in a cell of 48 formula units, as a film: the strain changes"], "method": "Plane-wave PAW DFT in our DFT code, with static nuclei, in a neutral periodic cell of 48 formula units, Ga44Lu4N48. Structures were searched with the learned potential PET-MAD, which also proposed the steps, and relaxed on r²SCAN+rVV10's forces at the k-point (¼, ¼, ¼). Values in r²SCAN, PBEsol and LDA are each relaxed again in that functional, on its own lattice, and HSE06's are single points on the r²SCAN+rVV10 structures. Energies, gaps and charges are taken on four k-points that include Γ, after a search for lower electronic states, which also tries spin in the main method, and in the others if the gap is narrow. A gap is between the last filled and the first empty level there, a defect's included. The smooth cutoff is centred at 570 eV, or 510 eV in HSE06. The film is a bulk cell with no surfaces, whose plane is held at this strain from the same composition's stress-free wurtzite phase (positive is tensile). Its height is free. The cations are in one fixed quasi-random arrangement. Coordinations are Hoppe's effective ones, with their weighted bond lengths. The layered structure is the wurtzite's own cell, relaxed with each column's mean buckling held at zero, so it needn't be a minimum. Two cells' levels are lined up by the mean electrostatic potential at their N atoms. There is no vibrational, surface or interface energy.", "known_errors": ["The checks against measurements give mean differences, for r²SCAN+rVV10 unless another method is named. Our marks were set beforehand. A value's is in brackets, and changes between compositions or stresses have to be within 50% of their size, with 80% going the right way.", "The lattice constant a, against AlScN and GaScN films: 0.8% off on 13 values (mark 1%); the changes are 31% off; 9 of 9 go the right way. This met our marks.", "The ratio c/a, against AlScN, AlBN, GaScN and ZnMgO films: 0.9% off on 20 values (mark 1.5%); the changes are 33% off; 12 of 12 go the right way. This met our marks.", "The HSE06 gap, against AlScN, AlBN, AlYN and ZnMgO films: 12% off on 13 values (mark 10%); the changes are 39% off; 7 of 8 go the right way. This missed our marks.", "The dopant's share past which rock salt is lower than wurtzite, against where it first appears in films: 33% off on 4 values (mark 25%). This missed our marks. It's 49% against 35 to 40% in AlScN, 37% against 58% in ZnMgO, and 19% against 30% in AlCrN.", "Other dopants weren't checked, nor the effects of vacancies or strain.", "VASP's r²SCAN+rVV10 differs by 1% on 7 energies (of 339 meV per formula unit on average).", "In undoped crystals, on 33 energies (of 350 meV per formula unit on average), the differences from the RPA are 3% for r²SCAN+rVV10, 5% for r²SCAN, 9% for PBEsol, 6% for LDA and 4% for HSE06.", "A doped cell's stress-free phases are searched twice, the second time harder. So a lower form may remain.", "Another quasi-random arrangement of the dopants changed 36 energies between phases by 5% on average, and 27 meV per formula unit at most."], "energy_over_the_wurtzite_phase_meV_per_formula_unit": {"layered hexagonal (held flat)": {"r²SCAN+rVV10": 514.9, "r²SCAN": 507.5, "PBEsol": 489.3, "LDA": 514.2, "HSE06": 516.6, "methods_agree_on_the_sign": "yes"}}, "lowest_of_these": {"r²SCAN+rVV10": "wurtzite", "r²SCAN": "wurtzite", "PBEsol": "wurtzite", "LDA": "wurtzite", "HSE06": "wurtzite"}, "changes": {"from": "GaN with Lu on 8.33% of the cation sites, stress-free", "the layered hexagonal (held flat) phase's energy over the wurtzite phase's, in meV per formula unit": {"r²SCAN+rVV10": 99.0, "r²SCAN": 84.7, "PBEsol": 95.5, "LDA": 105.8, "HSE06": 98.0, "methods_agree_on_the_sign": "yes"}, "the wurtzite phase's gap, in eV": {"r²SCAN+rVV10": 0.0, "r²SCAN": 0.0, "PBEsol": 0.0, "LDA": 0.0, "HSE06": 0.0, "methods_agree_on_the_sign": "too close to tell"}, "the wurtzite phase's last filled and first empty levels, in eV": {"HSE06": [0.0, 0.0]}}, "phases": {"wurtzite": {"search": "PET-MAD relaxed 17 starts, of which 17 kept this phase, and r²SCAN+rVV10 refined 1.", "r²SCAN+rVV10": {"a_A": 3.221, "c_A": 5.204, "c_over_a": 1.616, "mean_u": 0.3788, "least_and_most_buckling_of_a_column_A": [0.52, 0.67], "volume_per_cation_site_A3": 23.38, "by_element": {"Ga": {"coordination": 4.0, "bond_A": 1.951, "bader_charge_e": 1.66}, "Lu": {"coordination": 4.0, "bond_A": 2.145, "bader_charge_e": 1.96}, "N": {"coordination": 3.9, "bond_A": 1.959, "bader_charge_e": -1.68}}, "mean_stress_in_the_plane_GPa": 0.0}, "r²SCAN": {"a_A": 3.228, "c_A": 5.216}, "PBEsol": {"a_A": 3.226, "c_A": 5.215}, "LDA": {"a_A": 3.195, "c_A": 5.168}, "gap_eV": {"r²SCAN+rVV10": 2.41, "r²SCAN": 2.4, "PBEsol": 1.95, "LDA": 2.19, "HSE06": 3.27}}, "layered hexagonal (held flat)": {"r²SCAN+rVV10": {"a_A": 3.221, "c_A": 5.069, "c_over_a": 1.574, "mean_u": 0.5, "least_and_most_buckling_of_a_column_A": [0.0, 0.0], "volume_per_cation_site_A3": 22.77, "by_element": {"Ga": {"coordination": 3.1, "bond_A": 1.849, "bader_charge_e": 1.69}, "Lu": {"coordination": 4.3, "bond_A": 2.132, "bader_charge_e": 1.96}, "N": {"coordination": 3.0, "bond_A": 1.857, "bader_charge_e": -1.71}}, "mean_stress_in_the_plane_GPa": -18.0}, "r²SCAN": {"a_A": 3.228, "c_A": 5.144}, "PBEsol": {"a_A": 3.226, "c_A": 5.085}, "LDA": {"a_A": 3.195, "c_A": 5.018}, "gap_eV": {"r²SCAN+rVV10": 2.26, "r²SCAN": 2.23, "PBEsol": 1.78, "LDA": 2.06, "HSE06": 3.11}, "last_filled_and_first_empty_levels'_shifts_from_the_wurtzite_phase_eV": {"HSE06": [0.37, 0.2]}}}, "r²SCAN+rVV10_structure_of_the_wurtzite_phase": {"cell_A": [[9.663, 0.0, 0.0], [0.0, 11.158, 0.0], [0.0, 0.0, 10.408]], "fractional_positions": {"Ga": "0.9993 0.0017 0.0002; 0.1654 0.2503 0.9990; 0.0012 0.1668 0.2507; 0.1596 0.4151 0.2474; 0.9951 0.9997 0.5006; 0.1611 0.2513 0.5005; 0.9998 0.1671 0.7498; 0.1637 0.4180 0.7530; 0.9986 0.5005 0.9999; 0.1648 0.7496 0.0000; 0.0022 0.6671 0.2505; 0.1609 0.9156 0.2467; 0.9944 0.4985 0.5010; 0.1600 0.7529 0.5005; 0.0004 0.6656 0.7498; 0.1633 0.9163 0.7549; 0.3324 0.0001 0.0023; 0.5004 0.2474 0.0039; 0.3302 0.1709 0.2478; 0.5048 0.4095 0.2497; 0.5055 0.2457 0.4969; 0.3312 0.1622 0.7531; 0.3316 0.5012 0.0079; 0.4966 0.7521 0.9959; 0.3296 0.6756 0.2483; 0.5013 0.9195 0.2465; 0.5047 0.7530 0.5048; 0.3288 0.6699 0.7517; 0.5009 0.9172 0.7539; 0.6682 0.0003 0.9998; 0.8339 0.2490 0.0001; 0.6692 0.1644 0.2500; 0.8358 0.4113 0.2506; 0.6731 0.9981 0.4999; 0.8336 0.2489 0.4999; 0.6687 0.1609 0.7495; 0.8380 0.4157 0.7511; 0.6686 0.4965 0.0011; 0.8380 0.7528 0.9977; 0.8376 0.9202 0.2499; 0.6757 0.4994 0.5028; 0.8350 0.7506 0.5039; 0.6711 0.6696 0.7519; 0.8356 0.9174 0.7508", "Lu": "0.3330 0.9999 0.4944; 0.5002 0.4135 0.7491; 0.3299 0.5032 0.4842; 0.6668 0.6681 0.2459", "N": "0.0004 0.0039 0.1870; 0.1644 0.2510 0.1858; 0.9984 0.1643 0.4394; 0.1457 0.4098 0.4321; 0.0003 0.0014 0.6894; 0.1671 0.2505 0.6904; 0.9998 0.1670 0.9376; 0.1663 0.4174 0.9424; 0.9971 0.5013 0.1873; 0.1637 0.7500 0.1865; 0.9979 0.6639 0.4397; 0.1479 0.9120 0.4323; 0.0002 0.4995 0.6895; 0.1635 0.7526 0.6895; 0.0004 0.6657 0.9371; 0.1651 0.9165 0.9429; 0.3305 0.0022 0.1939; 0.5009 0.2446 0.1903; 0.3311 0.1840 0.4330; 0.5189 0.4097 0.4394; 0.3306 0.9960 0.7016; 0.4999 0.2305 0.6832; 0.3327 0.1669 0.9417; 0.4972 0.4159 0.9552; 0.3333 0.5012 0.2012; 0.4855 0.7593 0.1799; 0.3331 0.6899 0.4345; 0.5187 0.9116 0.4326; 0.3194 0.5077 0.6902; 0.5000 0.7503 0.6941; 0.3311 0.6663 0.9402; 0.5005 0.9191 0.9409; 0.6693 0.9998 0.1871; 0.8354 0.2468 0.1884; 0.6709 0.1626 0.4376; 0.8342 0.4137 0.4383; 0.6689 0.9960 0.6889; 0.8328 0.2493 0.6888; 0.6670 0.1667 0.9385; 0.8345 0.4149 0.9386; 0.6699 0.4847 0.1860; 0.8495 0.7591 0.1834; 0.6685 0.6658 0.4526; 0.8346 0.9147 0.4385; 0.6826 0.5067 0.6891; 0.8368 0.7525 0.6919; 0.6676 0.6668 0.9439; 0.8341 0.9184 0.9379"}}, "run_times": ["one phase's search with PET-MAD, and its r²SCAN+rVV10 relaxations in our DFT code (96 atoms): 175 s on 4 vCPUs (AMD EPYC).", "one phase's search with PET-MAD, and its r²SCAN+rVV10 relaxations in our DFT code (96 atoms): 116 s on 8 vCPUs (AMD EPYC).", "one phase's r²SCAN+rVV10 relaxations in our DFT code as a clamped film, with starts and steps from PET-MAD (96 atoms): 155 s on 8 vCPUs (Intel Xeon).", "one route's r²SCAN+rVV10 relaxations and elastic bands in our DFT code, with starts and steps from PET-MAD (96 atoms): 633 s on 8 vCPUs (Intel Xeon).", "r²SCAN+rVV10 single points in our DFT code, with a search for lower electronic states and Bader charges (96 atoms): 662 s on 8 vCPUs (Intel Xeon).", "the phases, bands and saddle relaxed again in r²SCAN, in our DFT code, with steps from PET-MAD (96 atoms): 924 s on 8 vCPUs (AMD EPYC).", "r²SCAN single points in our DFT code, with a search for lower electronic states (96 atoms): 101 s on 8 vCPUs (AMD EPYC).", "the phases, bands and saddle relaxed again in PBEsol, in our DFT code, with steps from PET-MAD (96 atoms): 473 s on 8 vCPUs (Intel Xeon).", "PBEsol single points in our DFT code, with a search for lower electronic states (96 atoms): 77 s on 8 vCPUs (AMD EPYC).", "the phases, bands and saddle relaxed again in LDA, in our DFT code, with steps from PET-MAD (96 atoms): 624 s on 8 vCPUs (Intel Xeon).", "LDA single points in our DFT code, with a search for lower electronic states (96 atoms): 89 s on 8 vCPUs (AMD EPYC).", "HSE06 single points in our DFT code, with a search for lower electronic states (96 atoms): 32 s on one H100."]}